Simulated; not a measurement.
{"formula": "NdMn2O5", "space_group": "Pbam", "property": "Bader charges", "method": {"name": "r²SCAN+U (U = 1.7 eV on Mn), with Bader's analysis of the density", "program": "our DFT code", "known_error": "In our tests on ten compounds of lanthanides with 4f in the core, our DFT code's charge on the lanthanide was 0.03 to 0.08 e higher than VASP's, and no other element's differed by more."}, "notes": ["Sites are numbered by element in the order of the structure's list, and are given only where an element's atoms differ by 0.05 e or more.", "A Bader charge is not an oxidation state: in a salt it's usually smaller, and in an alloy it also counts how the atoms share the space.", "Our own script averages the atoms' charges, and gives any maximum of the density on a bond between two like atoms of a non-metal or metalloid to those atoms.", "The remaining notes are on the crystal's structure and ground state.", "Nd is calculated as trivalent, with its 4f electrons held in the core, so their moment and levels are left out. Its PAW file is pslibrary's, regenerated with an added f projector that was set by agreement with VASP.", "In our tests on oxides, the gap in r²SCAN with a U missed measured ones by 0.5 eV on average, and was about as often too wide as too narrow.", "r²SCAN+U can choose the wrong magnetic order, or give one to a crystal that really has none."], "values": {"mean_charges_e": {"Nd": 2.26, "Mn": 1.9, "O": -1.21}, "charges_of_unlike_sites_e": {"Mn1": 2.0, "Mn2": 1.81, "O1": -1.26, "O2": -1.21, "O3": -1.13, "O4": -1.23}, "mean_basin_volumes_Å3": {"Nd": 15.6, "Mn": 7.9, "O": 12.3}}, "structure": {"cell": {"a": 7.518, "b": 8.65, "c": 5.728}, "sites": [["Nd", "4g", 0.1414, 0.3275, 0], ["Mn", "4e", 0, 0, 0.2577], ["Mn", "4h", 0.0888, 0.6492, 0.5], ["O", "4f", 0, 0.5, 0.2781], ["O", "4g", 0.1566, 0.0515, 0], ["O", "4h", 0.1515, 0.0626, 0.5], ["O", "8i", 0.0977, 0.7943, 0.2494]], "relaxed_in": "r²SCAN+U (U = 1.7 eV on Mn)", "starting_structure": "a measured one from the Crystallography Open Database"}, "ground_state": {"method": "r²SCAN+U", "program": "our DFT code", "energy_above_hull_meV_per_atom": 0, "magnetic_order_without_4f_moments": "antiferromagnetic"}, "run_times": {"this_property": ["Our DFT code, r²SCAN+U single point with Bader charges (64 atoms, 60 k-points, spin-polarised): 3.0 min on 16 vCPUs (AMD EPYC)."]}}